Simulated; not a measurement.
{"formula": "CrNiSb2", "space_group": "P-3m1", "property": "relaxed structure and formation energy", "method": {"name": "r²SCAN", "program": "dft", "known_error": "On magnetic metals in our tests, it missed measured formation enthalpies by 0.08 eV per atom and volumes by 2% on average. Its competing phases and elements may have used any of our builds. Put on one zero, their energies agreed within 0.13 meV per atom in nine of ten, but about one magnetic run in fifty ended in another state."}, "notes": ["A learned potential took the relaxation's first steps, and DFT finished it. No distortion of lower symmetry was looked for, except any that an order of spins or orbitals brings, so the crystal may be unstable against one.", "The values with spin–orbit coupling rest on a further run, with no atom moved and the spins started along c. All the others leave it out.", "The hull is built from a list of measured and predicted phases of these elements, in the same method. Most of those were relaxed by a learned potential and then loosely by DFT, which in a few left the potential's cell as it was.", "In our tests the cohesive energies of 22 transition metals missed by 0.4 eV per atom on average, and a compound carries its elements' errors in proportion.", "The states at the Fermi level are averaged over about 0.1 eV.", "Our list of phases has no other structure of this formula, so none was compared.", "The relaxed crystal is itself among the listed phases, one from the Materials Project.", "r²SCAN puts the magnetic metals Cr, Fe and Co too low in energy beside many of their compounds, so one that has been made can seem unstable, most of all where that element is among its competing phases. In our tests, the formation energies of CoSb, Co₂P, Zr₂Co, HfCo₂, FeGe, FeSi and Cr₃Si lay about 0.1 to 0.2 eV per atom above measured ones, but those of Pt's alloys with Cr or Fe (CrPt₃, FePt, FePt₃ and Fe₃Pt) lay about as far below.", "r²SCAN can give a metal moments that are too large, or that the real one lacks, and can choose the wrong order."], "structure": {"cell": {"a": 4.026, "c": 5.478}, "sites": [["Cr", "1a", 0, 0, 0], ["Ni", "1b", 0, 0, 0.5], ["Sb", "2d", "1/3", "2/3", 0.2815]], "relaxed_in": "r²SCAN", "before_relaxation": {"source": "a calculated one from the Alexandria database", "space_group": "P-3m1", "cell": {"a": 4.035, "c": 5.412}, "sites": [["Cr", "1a", 0, 0, 0], ["Ni", "1b", 0, 0, 0.5], ["Sb", "2d", "1/3", "2/3", 0.2678]]}}, "values": {"formation_energy_eV_per_atom": -0.157, "energy_above_hull_meV_per_atom": 44, "cohesive_energy_eV_per_atom": 3.46, "band_gap_eV": 0.0, "states_at_fermi_level_per_eV_per_atom": 0.45, "unenhanced_sommerfeld_coefficient_mJ_per_K2_per_mol_of_atoms": 1.05, "density_g_per_cm3": 7.65, "volume_Å3_per_atom": 19.22, "magnetic_order": "antiferromagnetic", "kind_of_order_is_decided_in_this_method": true, "net_moment_μB_per_formula_unit": 0.0, "formation_energy_with_spin_orbit_eV_per_atom": -0.154, "band_gap_with_spin_orbit_eV": 0.0, "states_at_fermi_level_with_spin_orbit_per_eV_per_atom": 0.45, "dimensions_of_bonding": 3, "is_polar": false, "nearest_neighbours_Å": {"Ni–Sb": 2.61, "Cr–Ni": 2.74}, "neighbours": {"Cr": "2 Ni at 2.74 Å and 6 Sb at 2.79 Å", "Ni": "6 Sb at 2.61 Å and 2 Cr at 2.74 Å", "Sb": "3 Ni at 2.61 Å and 3 Cr at 2.79 Å"}, "shortest_distances_of_other_pairs_Å": {"Sb–Sb": 3.34}, "lowest_mixture_of_other_formulas": [{"formula": "CrSb", "space_group": "P6_3/mmc", "share_of_atoms": 0.5, "formation_energy_eV_per_atom": -0.147, "structure_is_from": "the Materials Project"}, {"formula": "NiSb", "space_group": "P6_3/mmc", "share_of_atoms": 0.5, "formation_energy_eV_per_atom": -0.255, "structure_is_from": "the Materials Project"}], "energy_above_that_mixture_meV_per_atom": 44}, "notes_on_the_results": {"notes": ["The formation energy is relative to antiferromagnetic bcc Cr, ferromagnetic fcc Ni and rhombohedral Sb."]}, "run_times": {"relaxation_and_ground_state": ["The learned potential PET-OMat, first guess at the structure, which DFT may not use (4 atoms): 9 s on 4 vCPUs (AMD EPYC).", "r²SCAN single point, 6 runs (spin-polarised): from 5 s (4 atoms, 486 k-points, light settings) to 8 s (8 atoms, 243 k-points, light settings) on 4 vCPUs, summing to 37 s.", "r²SCAN single point, 6 runs (spin-polarised): from 9 s (8 atoms, 288 k-points, light settings) to 21 s (8 atoms, 1,734 k-points) on 16 vCPUs (AMD EPYC), summing to 83 s.", "r²SCAN relaxation, 3 runs (spin-polarised, 5 steps): from 9 s (4 atoms, 700 k-points) to 21 s (4 atoms, 3,468 k-points) on 16 vCPUs (AMD EPYC), summing to 42 s.", "r²SCAN single point with band energies (8 atoms, 1,734 k-points, bands at 172 k-points, spin-polarised): 46 s on 16 vCPUs (Intel Xeon).", "r²SCAN single point with density of states (8 atoms, 144 k-points, 1,152-point k-mesh for the density of states, spin-polarised): 14 s on 16 vCPUs (AMD EPYC).", "r²SCAN+SOC single point with density of states (8 atoms, 144 k-points, 1,152-point k-mesh for the density of states): 22 s on 16 vCPUs (AMD EPYC).", "Together these used 58 vCPU-minutes."]}}